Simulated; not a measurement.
{"title": "On bare amorphous HfO₂, Hacnac hands one acnac to one Hf atom, while the rest of it bonds to an O atom", "sort": "barrier of a ligand's transfer to an oxide", "process": "A model of a step in thermal atomic layer etching. Materials and reagents are varied systematically, so this pair needn't be a known or workable etch.", "equation": "O* + Hacnac → O–H* + acnac*", "notation": "A star marks what is bound to the surface. Each gas is the one written molecule, though some would condense or form dimers, as those of Al and Ga do strongly. acnac is 4-iminopent-2-en-2-olate.", "surface": "bare amorphous HfO₂. The reacting atom is one of the top Hf atoms, chosen for its low coordination. It starts with 5 O as neighbours. Only paths that hand the ligand to that atom were searched.", "series": [{"series": "On oxides, Hacnac hands one acnac to a metal atom, while the rest of it bonds to an O atom", "what_changes": "the surface", "here": "bare amorphous HfO₂"}, {"series": "On bare amorphous HfO₂, HL hands one L to one Hf atom, while the rest of it bonds to an O atom", "what_changes": "the ligand L", "here": "acnac"}], "method": {"slab": "The slab was cut from a glass that the learned potential PET-MAD-S 1.6 quenched from the melt, and that r²SCAN+rVV10 relaxed to zero stress. Its lower part is held, and carries three split water molecules. That potential placed the water, and annealed the slab, and r²SCAN+rVV10 then chose among several forms. For this record DFT relaxed all but the 49 held atoms of the slab's 93 (Hf₂₈H₆O₅₉), in a periodic cell of 11.05 by 10.82 Å at 92° (1.19 nm²) that is 27.5 Å high.", "dft": "Plane-wave PAW DFT, with a cutoff of 540 eV (around which the plane waves fade out), the Γ point alone, Gaussian smearing of 0.02 eV and a dipole correction. Each gas is one molecule in a box, at the same cutoff. Structures were converged on r²SCAN+rVV10's own forces, to 0.03 eV/Å unless a doubt says otherwise, by our optimiser, in which a learned potential only chooses the next point. Each energy is then a single point with a search for lower electronic states, magnetic ones included. The values in HSE06-D3(BJ), rev-vdW-DF2, RPBE and ωB97M-V are such single points on r²SCAN+rVV10's structures, and not those methods' own minima or saddles. RPBE has no dispersion term, so can put a state that dispersion binds, as it does a large adsorbed molecule, far too high. The values on a finer k-mesh are single points on the same structures.", "search": "Paths were searched with the potential PET-MAD (PET-MAD-S 1.6, learned from r²SCAN without spin), with D3(BJ) added. From 16 choices of reacting atoms it relaxed 218 poses with the bonds half made, tried to climb from 32 of them to saddles, and drove the bonds from 20 other starts, and found 35 paths, repeats included. The choices were of these sorts: H goes to a bridging O of the same Hf atom; H goes to a bridging O that isn't bonded to that Hf atom. 6 of the lowest paths were then tried in DFT. The record gives one that runs downhill from the gas if there is one, and otherwise the lowest, preferring those without side reactions. Each saddle has a negative curvature in DFT, and was followed down on both sides. A lower path, or another reaction altogether, may exist. Any barrier between the gas and the path's start wasn't searched for in DFT.", "zero_point_terms": "They are harmonic, from the vibrations of 15 atoms at and around the reacting bonds, with all the others held. None is given for a value whose free molecule isn't wholly among those atoms.", "warnings": "The optimiser's points go through the program's interface for dynamics, which can warn of a trajectory's energy whenever the search jumps to an unrelated structure. A real change of electronic state at a given structure shows against its single point, and is then listed as a doubt."}, "known_errors": ["This sort of step hasn't been checked against measurements on surfaces.", "A search with twice the effort and another seed led DFT to a highest saddle or a product over 0.1 eV lower in 8 of 28 repeated cases (by up to 1.19 eV), and to another sort of outcome in 3. On bare oxides alone, it found a lower one in 4 of 7. A finer k-mesh changed 14 cases' energies by 0.003 eV on average (0.4% of their mean size), and by at most 0.01.", "Molecules and crystals passed our check of the changes between like cases, against measured or tabulated enthalpies, which include the vibrations that these energies lack. r²SCAN+rVV10's mean errors, with their shares of the enthalpies' mean size, were 0.17 eV (5%) for 19 sublimations of halides, 0.10 eV (9%) for 13 gaseous dimers and adducts, 0.31 eV (33%) for 9 gas reactions that each exchange two to four F for Cl (half of it from InF₃ alone) and 0.33 eV (35%) for 4 reactions that form gaseous acetylacetonates. In the first two groups its values mostly lie above the enthalpies. On r²SCAN+rVV10's structures the four shares were 4, 8, 50 and 52% in HSE06-D3(BJ); 11, 10, 39 and 46% in rev-vdW-DF2; 43, 42, 41 and 53% in RPBE; 4, 5, 35 and 24% in ωB97M-V.", "Energies are electronic ones, extrapolated to no smearing, with no zero-point, thermal or entropy terms and no spin–orbit coupling. They hold for this slab and coverage, and the slab's size wasn't varied for this case."], "doubts": ["This is one patch of 1.2 nm² of one glass, whose sites differ from each other and from other patches'."], "reacting_bonds": {"site_and_mechanism": "H goes to a bridging O that isn't bonded to that Hf atom", "bonds_to_form": ["O95–Hf84", "H94–O82"], "bonds_to_break": ["H94–N101"]}, "outcome": "One saddle was found on the path.", "values": [{"quantity": "barrier", "definition": "The energy of the saddle less that of the adsorbed complex. The path itself starts 0.28 eV above the latter, and no barrier between those two was calculated.", "eV": {"r²SCAN+rVV10": 0.43, "HSE06-D3(BJ)": 0.38, "rev-vdW-DF2": 0.41, "RPBE": 0.18, "ωB97M-V": 0.49, "r²SCAN+rVV10 on a finer k-mesh": 0.43}, "agreement": "The slab's 4 methods with dispersion span 0.11 eV, or 26% of r²SCAN+rVV10's value.", "zero_point_term_to_add_eV": {"r²SCAN+rVV10": -0.13}}, {"quantity": "saddle's energy from the gas", "definition": "The energy of the saddle less that of the reactants apart. It's negative where the saddle lies below the gas's level.", "eV": {"r²SCAN+rVV10": -2.09, "HSE06-D3(BJ)": -2.15, "rev-vdW-DF2": -1.79, "RPBE": -0.71, "ωB97M-V": -2.08, "r²SCAN+rVV10 on a finer k-mesh": -2.09}, "agreement": "The slab's 4 methods with dispersion agree on the sign, and span 0.36 eV, or 17% of r²SCAN+rVV10's value. RPBE, without dispersion, has the same sign as r²SCAN+rVV10."}, {"quantity": "reverse barrier", "definition": "The energy of the saddle less that of the path's end.", "eV": {"r²SCAN+rVV10": 0.01, "HSE06-D3(BJ)": 0.05, "rev-vdW-DF2": 0.0, "RPBE": 0.04, "ωB97M-V": 0.09, "r²SCAN+rVV10 on a finer k-mesh": 0.01}, "agreement": "The slab's 4 methods with dispersion span 0.09 eV.", "zero_point_term_to_add_eV": {"r²SCAN+rVV10": -0.07}}, {"quantity": "adsorption energy", "definition": "The energy of the adsorbed complex less that of the reactants apart. It's negative where the gas binds, before it reacts. Only places near the reacting sites were searched.", "eV": {"r²SCAN+rVV10": -2.52, "HSE06-D3(BJ)": -2.53, "rev-vdW-DF2": -2.2, "RPBE": -0.89, "ωB97M-V": -2.57, "r²SCAN+rVV10 on a finer k-mesh": -2.52}, "agreement": "The slab's 4 methods with dispersion agree on the sign, and span 0.37 eV, or 15% of r²SCAN+rVV10's value. RPBE, without dispersion, has the same sign as r²SCAN+rVV10."}, {"quantity": "reaction energy", "definition": "The energy of the path's end less that of the reactants apart. It's negative where the step releases energy. The product is the minimum in which this path ends, and may not be the lowest.", "eV": {"r²SCAN+rVV10": -2.1, "HSE06-D3(BJ)": -2.21, "rev-vdW-DF2": -1.79, "RPBE": -0.75, "ωB97M-V": -2.17, "r²SCAN+rVV10 on a finer k-mesh": -2.1}, "agreement": "The slab's 4 methods with dispersion agree on the sign, and span 0.42 eV, or 20% of r²SCAN+rVV10's value. RPBE, without dispersion, has the same sign as r²SCAN+rVV10."}, {"quantity": "reaction energy once the surface has settled", "definition": "The same equation's energy, with the surface after in the lowest form that a separate search found for the ligand on that atom. It was relaxed by DFT, at a cutoff of 570 eV throughout, and no path to it was calculated. This record's doubts don't cover that form. The surface's own O may have changed sites or bonds in it.", "eV": {"r²SCAN+rVV10": -3.05, "rev-vdW-DF2": -2.63, "RPBE": -1.23, "HSE06-D3(BJ)": -3.12, "ωB97M-V": -3.18}, "agreement": "The slab's 4 methods with dispersion agree on the sign, and span 0.55 eV, or 18% of r²SCAN+rVV10's value. RPBE, without dispersion, has the same sign as r²SCAN+rVV10."}], "rate_constants": {"about": "log₁₀ of rates in s⁻¹ over one saddle at one site, by harmonic transition-state theory. Each takes its method's energies, and r²SCAN+rVV10's quantum vibrations of the atoms that the zero-point terms cover, with those under 50 cm⁻¹ raised to that. The spread is that of the methods with dispersion. It isn't the whole error, since tunnelling, other paths, anharmonic motion and the other atoms' entropy are left out. None is given where a barrier is too low for the theory, or from a molecule that the method binds by under 3kT. They haven't been checked against measurements, and aren't rates of growth or etching.", "tables": [{"of": "From the adsorbed complex over the saddle. The molecule can desorb instead, so this doesn't rank gases by how readily they react.", "rates": [{"celsius": 150, "log10_per_second": {"r²SCAN+rVV10": 9.0, "HSE06-D3(BJ)": 9.6, "rev-vdW-DF2": 9.2, "RPBE": 11.9, "ωB97M-V": 8.3}, "spread_in_decades": 1.3}, {"celsius": 250, "log10_per_second": {"r²SCAN+rVV10": 9.7, "HSE06-D3(BJ)": 10.2, "rev-vdW-DF2": 9.8, "RPBE": 12.0, "ωB97M-V": 9.1}, "spread_in_decades": 1.1}, {"celsius": 350, "log10_per_second": {"r²SCAN+rVV10": 10.1, "HSE06-D3(BJ)": 10.6, "rev-vdW-DF2": 10.3, "RPBE": 12.1, "ωB97M-V": 9.7}, "spread_in_decades": 0.9}]}]}, "states": {"about": "All of these are r²SCAN+rVV10's, unless a key names another method. An atom's number is its place in the cell, and a bonded neighbour is any atom within about 1.3 times the sum of the covalent radii, which at a saddle can be a mere contact. Energies count from the surface before the step, with any arriving gas far away. An imaginary wavenumber is from DFT's curvature along a direction that the optimiser's model gave, so its size is a lower limit. Stiff vibrations are the harmonic ones above 1300 cm⁻¹, of the atoms around the reacting bonds alone. A slab's gap and edges are those of the whole thin slab at its k-points, surface states and underside included, so they aren't the material's own. Where a molecule has no bound empty level, its LUMO is a state of its box. The dipole is the whole cell's, and is positive where its positive end is on top.", "in_order": [{"state": "the surface before the step", "is": "a minimum", "bonded_neighbours_Å": {"O82": "Hf64 1.97, Hf74 2.01", "Hf84": "O68 2.01, O83 2.01, O54 2.02, O81 2.06, O78 2.22"}, "bader_charges_e": {"O82": -1.26, "Hf84": 2.67}, "gap_eV": {"r²SCAN+rVV10": 4.29, "HSE06-D3(BJ)": 5.35}, "band_edges_from_the_vacuum_eV": {"r²SCAN+rVV10": {"highest_filled": -7.09, "lowest_empty": -2.8}, "HSE06-D3(BJ)": {"highest_filled": -7.79, "lowest_empty": -2.43}}, "dipole_e_Å": -0.37}, {"state": "the arriving gas", "is": "a molecule of C₅H₉NO", "lengths_Å": {"H94–N101": 1.02}, "stiff_vibrations_per_cm": [1363, 1412, 1581, 1624, 3352, 3684], "bonded_neighbours_Å": {"H94": "N101 1.02", "O95": "C96 1.24", "N101": "H109 1.00, H94 1.02, C99 1.34"}, "bader_charges_e": {"H94": 0.51, "O95": -1.21, "N101": -1.27}, "homo_lumo_gap_eV": {"r²SCAN+rVV10": 3.9, "HSE06-D3(BJ)": 4.72}}, {"state": "the adsorbed complex", "is": "a minimum off the path, the lowest that was found with the gas whole, which may lie at another site", "energy_eV": -2.52, "lengths_Å": {"H94–N101": 1.01, "O95–Hf84": 2.08, "C96–Hf84": 3.16}, "stiff_vibrations_per_cm": [1330, 1406, 1552, 1672, 3307, 3519], "bonded_neighbours_Å": {"Hf84": "O68 2.03, O81 2.08, O95 2.08, O83 2.11, O54 2.15, O78 2.22", "H94": "N101 1.01", "O95": "C96 1.29, Hf84 2.08", "C96": "O95 1.29, C98 1.38, C97 1.50", "N101": "H94 1.01, H109 1.02, C99 1.31"}, "bader_charges_e": {"Hf84": 2.73, "H94": 0.49, "O95": -1.27, "C96": 0.77, "N101": -1.3, "sum over the atoms from the gas": 0.09}, "gap_eV": {"r²SCAN+rVV10": 3.65, "HSE06-D3(BJ)": 4.48}, "dipole_e_Å": 0.35}, {"state": "the path's start", "is": "a minimum", "energy_eV": -2.23, "lengths_Å": {"O95–Hf84": 2.06, "H94–O82": 1.85, "H94–N101": 1.02}}, {"state": "the saddle", "is": "a saddle", "energy_eV": -2.09, "lengths_Å": {"O95–Hf84": 1.99, "H94–O82": 1.15, "H94–N101": 1.32}, "angles_deg": {"N101–H94–O82": 161}, "imaginary_wavenumber_per_cm": 166, "stiff_vibrations_per_cm": [1346, 1421, 1552, 1631, 3476], "bonded_neighbours_Å": {"O82": "H94 1.15, Hf74 2.07, Hf64 2.12", "Hf84": "O95 1.99, O81 2.05, O68 2.07, O83 2.17, O54 2.17, O78 2.21", "H94": "O82 1.15, N101 1.32", "O95": "C96 1.31, Hf84 1.99", "N101": "H109 1.02, H94 1.32, C99 1.29"}, "bader_charges_e": {"O82": -1.32, "Hf84": 2.73, "H94": 0.6, "O95": -1.29, "N101": -1.27, "sum over the atoms from the gas": 0.01}, "gap_eV": {"r²SCAN+rVV10": 3.6, "HSE06-D3(BJ)": 4.45}, "dipole_e_Å": 0.13}, {"state": "the path's end", "is": "a minimum", "energy_eV": -2.1, "lengths_Å": {"O95–Hf84": 1.98, "H94–O82": 1.05, "H94–N101": 1.5}, "stiff_vibrations_per_cm": [1367, 1425, 1607, 2165, 3460], "bonded_neighbours_Å": {"O82": "H94 1.05, Hf74 2.10, Hf64 2.14", "Hf84": "O95 1.98, O81 2.06, O68 2.08, O83 2.17, O54 2.19, O78 2.21", "H94": "O82 1.05", "O95": "C96 1.32, Hf84 1.98", "N101": "H109 1.02, C99 1.29"}, "bader_charges_e": {"O82": -1.34, "Hf84": 2.73, "H94": 0.63, "O95": -1.29, "N101": -1.26, "sum over the atoms from the gas": 0.0}, "gap_eV": {"r²SCAN+rVV10": 3.4, "HSE06-D3(BJ)": 4.24}, "dipole_e_Å": 0.0}]}, "structures": {"about": "Positions in Å of the reacting groups and the atoms that hold them, with the vacuum along +z. The minima and saddles are r²SCAN+rVV10's. The slab is periodic in its plane, so two bonded atoms may be printed a cell apart.", "the path's start": "O54 0.50 6.82 13.96; Hf64 2.32 10.15 14.86; O68 3.06 8.13 14.29; Hf74 4.60 11.98 16.25; O78 0.90 4.90 15.83; O81 3.40 5.26 15.29; O82 3.05 10.77 16.66; O83 1.00 8.61 15.88; Hf84 2.03 6.78 15.43; H94 2.29 10.23 18.26; O95 2.32 6.83 17.47; C96 2.39 6.40 18.68; C97 2.39 4.93 18.89; C98 2.49 7.28 19.75; C99 2.50 8.69 19.60; C100 3.11 9.54 20.67; N101 2.01 9.29 18.55; H102 3.22 4.45 18.37; H103 2.43 4.67 19.95; H104 1.47 4.53 18.45; H105 2.69 6.88 20.73; H106 2.85 9.16 21.66; H107 4.20 9.50 20.58; H108 2.79 10.58 20.59; H109 1.64 8.75 17.77", "the saddle": "O54 0.49 6.83 13.96; Hf64 2.31 10.11 14.80; O68 3.06 8.13 14.29; Hf74 4.65 12.03 16.22; O78 0.92 4.91 15.83; O81 3.42 5.26 15.24; O82 3.09 10.74 16.67; O83 1.01 8.64 15.85; Hf84 2.05 6.78 15.48; H94 2.68 10.29 17.65; O95 2.42 6.84 17.43; C96 2.59 6.49 18.69; C97 2.51 5.02 18.96; C98 2.87 7.40 19.66; C99 2.94 8.82 19.42; C100 3.92 9.62 20.22; N101 2.23 9.42 18.53; H102 3.26 4.47 18.40; H103 2.63 4.81 20.02; H104 1.53 4.66 18.63; H105 3.14 7.03 20.64; H106 3.82 9.40 21.29; H107 4.94 9.36 19.94; H108 3.77 10.69 20.06; H109 1.61 8.80 18.02", "the path's end": "O54 0.49 6.83 13.96; Hf64 2.30 10.10 14.79; O68 3.06 8.13 14.28; Hf74 4.67 12.04 16.21; O78 0.93 4.91 15.83; O81 3.42 5.26 15.23; O82 3.11 10.72 16.67; O83 1.02 8.65 15.84; Hf84 2.06 6.78 15.49; H94 2.68 10.39 17.57; O95 2.44 6.87 17.43; C96 2.53 6.50 18.70; C97 2.46 5.03 18.94; C98 2.69 7.40 19.71; C99 2.75 8.83 19.52; C100 3.64 9.61 20.45; N101 2.10 9.47 18.61; H102 3.27 4.51 18.42; H103 2.52 4.80 20.00; H104 1.52 4.65 18.54; H105 2.89 7.00 20.70; H106 3.38 9.39 21.49; H107 4.68 9.31 20.31; H108 3.54 10.68 20.27; H109 1.54 8.84 18.04"}, "run_times": ["search for a molecule's low forms with the learned potential OrbMol-v2 (16 atoms): 68 s on 8 vCPUs (Intel Xeon).", "search for the step's paths with the learned potential PET-MAD and D3(BJ) (109 atoms): 2,971 s on 16 vCPUs (AMD EPYC).", "r²SCAN+rVV10 relaxation, with the learned potential PET-MAD choosing the steps, 9 runs (93 to 109 atoms): 36 to 200 s each on 16 vCPUs (AMD EPYC, Intel Xeon).", "r²SCAN+rVV10 single point, with a search for lower electronic states, 15 runs (93 to 109 atoms): 107 to 552 s each on 16 vCPUs (AMD EPYC, Intel Xeon).", "r²SCAN+rVV10 relaxation of a molecule in the DFT code, with the learned potential PET-MAD choosing the steps (16 atoms): 58 s on 8 vCPUs (AMD EPYC).", "r²SCAN+rVV10 single point of a molecule in the DFT code, with a search for lower electronic states, 4 runs (16 atoms): 28 to 94 s each on 8 vCPUs (AMD EPYC).", "r²SCAN+rVV10 search for saddles and their ends in the DFT code, with the learned potential PET-MAD choosing the steps (109 atoms): 1,178 s on 16 vCPUs (AMD EPYC).", "rev-vdW-DF2 single point of a molecule in the DFT code, with a search for lower electronic states, 2 runs (16 atoms): 33 to 46 s each on 8 vCPUs (AMD EPYC).", "RPBE single point of a molecule in the DFT code, with a search for lower electronic states, 2 runs (16 atoms): 18 to 22 s each on 8 vCPUs (AMD EPYC, Intel Xeon).", "HSE06-D3(BJ) single point of a molecule in the DFT code, with a search for lower electronic states (16 atoms): 154 s on 8 vCPUs (Intel Xeon).", "ωB97M-V single point of a molecule in the DFT code, with a search for lower electronic states (16 atoms): 369 s on 8 vCPUs (Intel Xeon).", "rev-vdW-DF2 single point, with a search for lower electronic states, 3 runs (93 to 109 atoms): 45 to 57 s each on 16 vCPUs (AMD EPYC).", "RPBE single point, with a search for lower electronic states, 3 runs (93 to 109 atoms): 36 to 46 s each on 16 vCPUs (AMD EPYC).", "HSE06-D3(BJ) single point, with a search for lower electronic states, 3 runs (93 to 109 atoms): 17 to 20 s each on one H200.", "ωB97M-V single point, with a search for lower electronic states, 3 runs (93 to 109 atoms): 39 to 49 s each on one H200.", "rev-vdW-DF2 single points on 3 structures in the DFT code, with a search for lower electronic states (109 atoms): 198 s on 16 vCPUs (AMD EPYC).", "RPBE single points on 3 structures in the DFT code, with a search for lower electronic states (109 atoms): 145 s on 16 vCPUs (AMD EPYC).", "HSE06-D3(BJ) single points on 3 structures in the DFT code, with a search for lower electronic states (109 atoms): 51 s on one H200.", "ωB97M-V single points on 3 structures in the DFT code, with a search for lower electronic states (109 atoms): 106 s on one H200.", "r²SCAN+rVV10 single points on 3 structures in the DFT code, with a search for lower electronic states (109 atoms): 2,991 s on 16 vCPUs (Intel Xeon).", "r²SCAN+rVV10 force constants by finite differences in the DFT code, 4 runs (93 to 109 atoms): 654 to 1,153 s each on 16 vCPUs (AMD EPYC).", "r²SCAN+rVV10 force constants by finite differences in the DFT code (16 atoms): 285 s on 8 vCPUs (AMD EPYC).", "search for low forms with the learned potential PET-MAD and D3(BJ), 4 runs (96 to 109 atoms): 854 to 2,325 s each on 16 vCPUs (AMD EPYC, Intel Xeon).", "search for low forms with the learned potential PET-MAD and D3(BJ) (93 atoms): 1,671 s on 32 vCPUs (AMD EPYC).", "r²SCAN+rVV10 relaxation of a molecule in the DFT code, with the learned potential OrbMol-v2 choosing the steps (16 atoms): 30 s on 16 vCPUs (AMD EPYC).", "HSE06-D3(BJ) single point of a molecule in the DFT code, with a search for lower electronic states (16 atoms): 19 s on one H200.", "ωB97M-V single point of a molecule in the DFT code, with a search for lower electronic states (16 atoms): 20 s on one H200."]}